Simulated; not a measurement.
{"formula": "K2AgCuCl5", "space_group": "Cmc2_1", "property": "electric field gradients and quadrupole couplings", "method": {"name": "r²SCAN+U+rVV10 (U = 3 eV on Cu)", "program": "dft", "known_error": "In our tests on 74 crystals, none a known magnet or with a U, 83 quadrupole couplings lay typically 10% from the measured ones, but small ones can be far off, and in four salts with nearly degenerate d orbitals Fe's Mössbauer splittings were mostly 1.6 to 3 times too large."}, "notes": ["The gradients are for atoms at rest. Vzz is the tensor's principal value of largest size. A coupling is the size of eQVzz/h, for the isotope's tabulated quadrupole moment Q (Stone, IAEA, INDC(NDS)-0833, 2021). A site's number counts its element's sites in the structure's order.", "The gradients are those of the magnetic state, whose order, uneven filling of the orbitals or slight distortion can give a site a gradient or an asymmetry that the structure's symmetry forbids. Where it makes a site's atoms differ, the largest is given. An NQR line leaves out the hyperfine field of that order, which would split it.", "The remaining notes are on the crystal's structure and ground state.", "r²SCAN+U+rVV10 can choose the wrong magnetic order, or give one to a crystal that really has none."], "caution": "Some of these results are doubtful; see the notes after them.", "values": {"sites": {"K1": {"Vzz_1e21_V_per_m2": 0.93, "asymmetry": 0.43, "isotope": "39K", "quadrupole_coupling_size_MHz": 1.35, "highest_NQR_line_MHz": 0.695}, "K2": {"Vzz_1e21_V_per_m2": -0.7, "asymmetry": 0.96, "isotope": "39K", "quadrupole_coupling_size_MHz": 1.02, "highest_NQR_line_MHz": 0.58}, "Ag": {"Vzz_1e21_V_per_m2": -6.79, "asymmetry": 0.71}, "Cu": {"Vzz_1e21_V_per_m2": -12.1, "asymmetry": 0.1, "Vzz_axis": "at 84° to its shortest bond (to Cl)", "isotope": "63Cu", "quadrupole_coupling_size_MHz": 64.2, "highest_NQR_line_MHz": 32.2}, "Cl1": {"Vzz_1e21_V_per_m2": -10.1, "asymmetry": 0.65, "isotope": "35Cl", "quadrupole_coupling_size_MHz": 20.0, "highest_NQR_line_MHz": 10.7}, "Cl2": {"Vzz_1e21_V_per_m2": 10.8, "asymmetry": 0.53, "isotope": "35Cl", "quadrupole_coupling_size_MHz": 21.4, "highest_NQR_line_MHz": 11.2}, "Cl3": {"Vzz_1e21_V_per_m2": 4.07, "asymmetry": 0.72, "isotope": "35Cl", "quadrupole_coupling_size_MHz": 8.03, "highest_NQR_line_MHz": 4.34}, "Cl4": {"Vzz_1e21_V_per_m2": 4.74, "asymmetry": 0.4, "isotope": "35Cl", "quadrupole_coupling_size_MHz": 9.36, "highest_NQR_line_MHz": 4.8}, "Cl5": {"Vzz_1e21_V_per_m2": 12.3, "asymmetry": 0.06, "isotope": "35Cl", "quadrupole_coupling_size_MHz": 24.4, "highest_NQR_line_MHz": 12.2}}}, "structure": {"cell": {"a": 4.021, "b": 17.986, "c": 12.216}, "sites": [["K", "4a", 0, 0.1296, 0], ["K", "4a", 0, 0.1207, 0.3671], ["Ag", "4a", 0, 0.2119, 0.7018], ["Cu", "4a", 0, 0.4447, 0.1142], ["Cl", "4a", 0, 0.0386, 0.6945], ["Cl", "4a", 0, 0.2959, 0.3371], ["Cl", "4a", 0, 0.3137, 0.0584], ["Cl", "4a", 0, 0.358, 0.6846], ["Cl", "4a", 0, 0.5008, 0.951]], "relaxed_in": "r²SCAN+U+rVV10 (U = 3 eV on Cu)", "starting_structure": "a calculated one from the Alexandria database"}, "ground_state": {"method": "r²SCAN+U+rVV10", "program": "dft", "energy_above_hull_meV_per_atom": 50, "magnetic_order": "antiferromagnetic", "kind_of_order_is_decided_in_this_method": false}, "notes_on_the_results": {"notes": ["Among the atoms of Cu, Vzz lies along 2 different directions.", "By Löwdin's projections, Cu's d orbitals hold 9.58 electrons, and dxy + dx²−y² − (dxz + dyz)/2 − dz² is −0.38, with z along the axis of Vzz. These counts move charge from anions to cations, so they compare only between sites with like neighbours, and to about 0.03 electron. A positive imbalance makes Vzz more positive, but uneven p orbitals, which aren't counted, often outweigh it.", "At K1, K2, Ag, Cl1, Cl2, Cl3, Cl4 and Cl5, a coarser mesh of k-points may change the gradient by up to a quarter, or by 0.04 × 10²¹ V/m² where it is small.", "Where the asymmetry is near 1, Vzz's sign and axis say little.", "The remaining notes are on the crystal's structure and ground state.", "The crystal's relaxation moved far from the starting structure.", "The magnetic order is undecided, since the lowest states are too close to rank with confidence.", "The electrons with a U may settle in several states, and this is the lowest that a search found in this cell.", "The crystal comes out as a metal with its U, which suits insulators: a U favours moments, and an order of charges or orbitals that would open a gap can be missed."]}, "run_times": {"this_property": ["r²SCAN+U+rVV10 single point with electric field gradients, 2 runs (36 atoms, spin-polarised): 3.9 min (60 k-points) and 4.7 min (108 k-points) on 16 vCPUs (Intel Xeon).", "r²SCAN+U+rVV10 single point (36 atoms, 96 k-points, spin-polarised): 5.1 min on 16 vCPUs (Intel Xeon).", "Together these used 3.7 vCPU-hours."]}}